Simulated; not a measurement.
{"formula": "Sc6Sn2CO", "space_group": "Fm-3m", "property": "relaxed structure and formation energy", "method": {"name": "r²SCAN", "program": "dft", "known_error": "On alloys and other crystals with few anions or none in our tests, it missed measured formation enthalpies by 0.05 eV per atom and volumes by 1.5% on average. Its competing phases and elements may have used one too. Put on one zero, their energies agreed within 0.13 meV per atom in nine of ten, but about one magnetic run in fifty ended in another state."}, "notes": ["A learned potential took the relaxation's first steps, and DFT finished it. No distortion of lower symmetry was looked for, except any that an order of spins or orbitals brings, so the crystal may be unstable against one.", "The values with spin–orbit coupling rest on a further run, with no atom moved. All the others leave it out.", "The hull is built from a list of measured and predicted phases of these elements, in the same method. Most of those were relaxed by a learned potential and then loosely by DFT, which in a few left the potential's cell as it was.", "In our tests the cohesive energies of 22 transition metals missed by 0.4 eV per atom on average, and a compound carries its elements' errors in proportion.", "The states at the Fermi level are averaged over about 0.1 eV.", "Our list of phases has no other structure of this formula, so none was compared."], "structure": {"cell": {"a": 8.955}, "sites": [["Sc", "24e", 0.2481, 0, 0], ["Sn", "8c", 0.25, 0.25, 0.25], ["C", "4a", 0, 0, 0], ["O", "4b", 0.5, 0.5, 0.5]], "relaxed_in": "r²SCAN", "before_relaxation": {"source": "a calculated one from the Alexandria database", "space_group": "Fm-3m", "cell": {"a": 8.99}, "sites": [["Sc", "24e", 0.248, 0, 0], ["Sn", "8c", 0.25, 0.25, 0.25], ["C", "4a", 0, 0, 0], ["O", "4b", 0.5, 0.5, 0.5]]}}, "values": {"formation_energy_eV_per_atom": -1.277, "energy_above_hull_meV_per_atom": 17, "cohesive_energy_eV_per_atom": 5.39, "band_gap_eV": 0.0, "states_at_fermi_level_per_eV_per_atom": 0.51, "unenhanced_sommerfeld_coefficient_mJ_per_K2_per_mol_of_atoms": 1.19, "density_g_per_cm3": 4.95, "volume_Å3_per_atom": 17.95, "magnetic_order": "none", "formation_energy_with_spin_orbit_eV_per_atom": -1.278, "band_gap_with_spin_orbit_eV": 0.0, "states_at_fermi_level_with_spin_orbit_per_eV_per_atom": 0.51, "dimensions_of_bonding": 3, "is_polar": false, "nearest_neighbours_Å": {"Sc–C": 2.22, "Sc–O": 2.26, "Sc–Sn": 3.17}, "neighbours": {"Sc": "1 C at 2.22 Å, 1 O at 2.26 Å (C–Sc–O 180°), 8 Sc (4 at 3.14 and 4 at 3.19 Å) and 4 Sn at 3.17 Å", "Sn": "12 Sc at 3.17 Å [cuboctahedron]", "C": "6 Sc at 2.22 Å [CSc₆ octahedron]", "O": "6 Sc at 2.26 Å [OSc₆ octahedron]"}, "lowest_mixture_of_other_formulas": [{"formula": "Sc5Sn3", "space_group": "P6_3/mcm", "share_of_atoms": 0.3, "formation_energy_eV_per_atom": -0.753, "structure_is_from": "the Materials Project"}, {"formula": "Sc3CO2", "space_group": "Immm", "share_of_atoms": 0.3, "formation_energy_eV_per_atom": -2.558, "structure_is_from": "Alexandria"}, {"formula": "Sc3SnC", "space_group": "Pm-3m", "share_of_atoms": 0.25, "formation_energy_eV_per_atom": -0.898, "structure_is_from": "the Materials Project"}, {"formula": "Sc3Sn", "space_group": "P6_3/mmc", "share_of_atoms": 0.15, "formation_energy_eV_per_atom": -0.509, "structure_is_from": "the Materials Project"}], "energy_above_that_mixture_meV_per_atom": 17}, "notes_on_the_results": {"notes": ["The formation energy is relative to hcp Sc (ferromagnetic in r²SCAN, unlike the real metal; the moments lower it by about 40 meV per atom), grey Sn, graphite and O₂ molecules.", "No lower state came from starting with parallel or opposed spins."]}, "run_times": {"relaxation_and_ground_state": ["The learned potential PET-MAD, first guess at the structure, which DFT may not use (10 atoms): 13 s on 4 vCPUs (AMD EPYC).", "r²SCAN single point, 8 runs (10 atoms): from 7 s (6×6×6 k-mesh, light settings) to 29 s (6×6×6 k-mesh, spin-polarised, light settings) on 4 vCPUs (AMD EPYC), summing to 1.8 min.", "r²SCAN single point, 3 runs (20 atoms, 108 k-points, spin-polarised, light settings): 10 to 12 s each on 16 vCPUs (AMD EPYC), summing to 33 s.", "r²SCAN relaxation (10 atoms, 6×6×6 k-mesh, 4 steps): 12 s on 4 vCPUs (AMD EPYC).", "r²SCAN single point with band energies (10 atoms, 7×7×7 k-mesh, bands at 68 k-points): 26 s on 4 vCPUs (AMD EPYC).", "r²SCAN single point with density of states (10 atoms, 5×5×5 k-mesh, 10×10×10 k-mesh for the density of states): 13 s on 4 vCPUs (AMD EPYC).", "r²SCAN+SOC single point with density of states (10 atoms, 5×5×5 k-mesh, 10×10×10 k-mesh for the density of states): 15 s on 16 vCPUs (AMD EPYC).", "Together these used 24 vCPU-minutes."]}}